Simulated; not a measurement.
{"formula": "LiLa2VO6", "space_group": "P-1", "property": "spin–orbit splittings at the band edges", "method": {"name": "r²SCAN with spin–orbit coupling", "program": "dft", "known_error": "In our tests on 11 semiconductors with no atom heavier than tellurium, r²SCAN's split-off energies were typically 5% under the measured ones (in Carrier and Wei, arXiv:cond-mat/0403409), while its gaps are usually too narrow, and its spin splittings have had only one test against measurement (Sakano et al., arXiv:1205.3005)."}, "notes": ["The bands, and so the gap, were made self-consistent with spin–orbit coupling, with no atom moved.", "The crystal has an inversion, which with time reversal keeps every level twofold, so no band's spins are split.", "Coordinates of k are in the reciprocal axes of the conventional cell.", "The remaining notes are on the crystal's structure and ground state.", "In a chromate or an alkali metal's vanadate, the gap in r²SCAN can be too wide, as four were by 15 to 23% in our tests."], "structure": {"cell": {"a": 5.822, "b": 5.81, "c": 8.52, "alpha": 98.07, "beta": 100.77, "gamma": 92.75}, "sites": [["Li", "2i", 0.1648, 0.1644, 0.5003], ["La", "2i", 0.2098, 0.475, 0.8511], ["La", "2i", 0.2951, 0.0393, 0.1498], ["V", "2i", 0.2903, 0.6787, 0.4394], ["O", "2i", 0.0045, 0.7497, 0.9978], ["O", "2i", 0.0746, 0.8569, 0.3668], ["O", "2i", 0.1721, 0.4017, 0.3591], ["O", "2i", 0.3435, 0.7261, 0.6441], ["O", "2i", 0.4737, 0.2405, 0.6387], ["O", "2i", 0.4934, 0.248, 0.9929]], "relaxed_in": "r²SCAN", "starting_structure": "a measured one from the Crystallography Open Database"}, "values": {"r²SCAN_gap_without_the_coupling_eV": 3.32, "r²SCAN_gap_with_the_coupling_eV": 3.31, "valence_top_at": "zone-boundary point k = (0.5, 0, 0)", "conduction_bottom_at": "zone-boundary point k = (0, 0.5, 0)", "valence_spin_splitting_meV": 0, "valence_spin_splitting_coefficient_α_eV_Å": 0, "conduction_spin_splitting_meV": 0, "conduction_spin_splitting_coefficient_α_eV_Å": 0}, "ground_state": {"method": "r²SCAN", "program": "dft", "energy_above_hull_meV_per_atom": 0, "magnetic_order": "none"}, "notes_on_the_results": {"notes": ["Without the coupling, neither edge is a threefold level that lies clear of the other bands, so no split-off energy is given."]}, "run_times": {"this_property": ["r²SCAN+SOC single point with band energies (20 atoms, 36 k-points, with a search for the band edges over many further k-points): 23 s on 16 vCPUs (AMD EPYC)."]}}